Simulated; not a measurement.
{"formula": "V10Ge6C", "space_group": "P-31m", "property": "relaxed structure and formation energy", "method": {"name": "r²SCAN", "program": "dft", "known_error": "On magnetic metals in our tests, it missed measured formation enthalpies by 0.08 eV per atom and volumes by 2% on average. Its competing phases and elements may have used any of our builds. Put on one zero, their energies agreed within 0.13 meV per atom in nine of ten, but about one magnetic run in fifty ended in another state."}, "notes": ["A learned potential took the relaxation's first steps, and DFT finished it. No distortion of lower symmetry was looked for, except any that an order of spins or orbitals brings, so the crystal may be unstable against one.", "The hull is built from a list of measured and predicted phases of these elements, in the same method. Most of those were relaxed by a learned potential and then loosely by DFT, which in a few left the potential's cell as it was.", "In our tests the cohesive energies of 22 transition metals missed by 0.4 eV per atom on average, and a compound carries its elements' errors in proportion.", "The states at the Fermi level are averaged over about 0.1 eV.", "A label such as V1 counts that element's sites, in the structure's order.", "The formation energy is relative to bcc V, diamond Ge and graphite.", "Our list of phases has no other structure of this formula, so none was compared."], "caution": "Some of these results are doubtful; see the notes after them.", "values": {"formation_energy_eV_per_atom": -0.482, "energy_above_hull_meV_per_atom": 0, "cohesive_energy_eV_per_atom": 5.05, "band_gap_eV": 0.0, "states_at_fermi_level_per_eV_per_atom": 0.69, "unenhanced_sommerfeld_coefficient_mJ_per_K2_per_mol_of_atoms": 1.63, "density_g_per_cm3": 7.15, "volume_Å3_per_atom": 13.09, "magnetic_order": "ferrimagnetic", "kind_of_order_is_decided_in_this_method": false, "net_moment_μB_per_formula_unit": 1.15, "dimensions_of_bonding": 3, "is_polar": false, "nearest_neighbours_Å": {"V–C": 2.07, "V–V": 2.45, "V–Ge": 2.51}, "neighbours": {"V1": "8 V (2 at 2.45 and 6 at 3.09 Å) and 6 Ge at 2.54 Å", "V2": "8 V (2 at 2.45 and 6 at 3.11 Å) and 6 Ge at 2.52 Å", "V3": "1 C at 2.07 Å, 5 Ge at 2.51 to 2.73 Å and 10 V at 2.92 to 3.11 Å", "Ge": "9 V at 2.51 to 2.73 Å and 2 Ge at 2.81 and 2.90 Å", "C": "6 V at 2.07 Å [CV₆ octahedron]"}, "lowest_mixture_of_other_formulas": [{"formula": "V5Ge3C", "space_group": "P6_3/mcm", "share_of_atoms": 0.529, "formation_energy_eV_per_atom": -0.469, "structure_is_from": "OQMD"}, {"formula": "V5Ge3", "space_group": "I4/mcm", "share_of_atoms": 0.471, "formation_energy_eV_per_atom": -0.422, "structure_is_from": "the Materials Project"}], "energy_above_that_mixture_meV_per_atom": -35}, "structure": {"cell": {"a": 7.247, "c": 4.892}, "sites": [["V", "2c", "1/3", "2/3", 0], ["V", "2d", "1/3", "2/3", 0.5], ["V", "6k", 0.2337, 0, 0.2437], ["Ge", "6k", 0.3984, 0, 0.745], ["C", "1a", 0, 0, 0]], "relaxed_in": "r²SCAN", "before_relaxation": {"source": "a guess, made by putting other elements into another crystal's structure, and relaxing or resizing it with learned potentials", "space_group": "P-31m", "cell": {"a": 7.237, "c": 4.922}, "sites": [["V", "2c", "1/3", "2/3", 0], ["V", "2d", "1/3", "2/3", 0.5], ["V", "6k", 0.2347, 0, 0.2426], ["Ge", "6k", 0.3987, 0, 0.7436], ["C", "1a", 0, 0, 0]]}}, "notes_on_the_results": {"notes": ["The relaxed crystal is itself among the listed phases, one built by analogy with a form of Nb₁₀Ge₆C.", "The magnetic order is undecided, since the lowest states are too close to rank with confidence. DFT often gives a metal weak moments that the real one lacks, so this one's may not be real."]}, "run_times": {"relaxation_and_ground_state": ["The learned potential PET-OMat, first guess at the structure, which DFT may not use (17 atoms): 8 s on 4 vCPUs (AMD EPYC).", "r²SCAN single point (17 atoms, 80 k-points, spin-polarised): 98 s on 4 vCPUs (AMD EPYC).", "r²SCAN single point, 11 runs (17 atoms, 175 k-points, spin-polarised, light settings): 86 s to 10 min each on 16 vCPUs (AMD EPYC), summing to 47 min.", "r²SCAN relaxation (17 atoms, 200 k-points, spin-polarised, 5 steps): 37 s on 16 vCPUs (AMD EPYC).", "r²SCAN single point (17 atoms, 175 k-points, light settings): 14 s on 4 vCPUs (AMD EPYC).", "r²SCAN single point, 64 runs: from 11 s to 1.9 min (both of those: 17 atoms, 175 k-points, spin-polarised, light settings) on 16 vCPUs, summing to 48 min.", "r²SCAN single point with band energies (17 atoms, 490 k-points, bands at 152 k-points, spin-polarised): 45 s on 16 vCPUs (AMD EPYC).", "Together these used 26 vCPU-hours."]}}